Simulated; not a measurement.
{"formula": "K3NbS4", "space_group": "Pnma", "property": "electronic permittivity and Born charges", "method": {"name": "HSE06 perturbation theory, with the ions held, on the structure from r²SCAN+rVV10", "program": "dft", "known_error": "In our tests of HSE06 on 19 crystals without moments, the electronic permittivity was typically 2% from the measured one, and at worst 35% too low."}, "notes": ["The indices and the reflectance, at normal incidence, hold well below the gap and above the vibrations, and the polarisability is by Clausius and Mossotti's relation. A single permittivity is a mean over directions, and the single index and the reflectance follow from the mean electronic permittivity. The principal indices are listed lowest first, and the birefringence is their spread.", "Tensors have x along a and y in the plane of a and b, and a Born tensor is that of the atom at its site's listed position, with a row for each direction of the field. An element's sites are numbered in the structure's order.", "The structure's stability wasn't tested in HSE06.", "The remaining notes are on the crystal's structure and ground state.", "The gap in r²SCAN+rVV10 is typically 20 to 30% too narrow, by our tests."], "values": {"electronic_permittivity": 3.63, "refractive_index": 1.9, "principal_refractive_indices": [1.888, 1.899, 1.926], "birefringence": 0.039, "reflectance_below_the_gap": 0.097, "electronic_polarisability_Å3_per_formula_unit": 25.5, "electronic_permittivity_tensor": [[3.61, 0, 0], [0, 3.71, 0], [0, 0, 3.56]], "born_charges_e": [{"site": "K1", "mean": 1.37, "tensor": [[1.47, 0, 0.02], [0, 1.15, 0], [-0.1, 0, 1.48]]}, {"site": "K2", "mean": 1.14, "tensor": [[1.12, -0.23, -0.05], [-0.03, 1.24, -0.07], [-0.15, -0.1, 1.07]]}, {"site": "Nb", "mean": 2.71, "tensor": [[2.57, 0, 0.05], [0, 2.92, 0], [-0.15, 0, 2.63]]}, {"site": "S1", "mean": -1.59, "tensor": [[-0.91, 0, 0.15], [0, -0.85, 0], [0.2, 0, -3.01]]}, {"site": "S2", "mean": -1.55, "tensor": [[-2.59, 0, 0.78], [0, -0.84, 0], [0.57, 0, -1.2]]}, {"site": "S3", "mean": -1.61, "tensor": [[-1.39, -0.73, -0.3], [-1.02, -2.42, -0.54], [-0.31, -0.66, -1.02]]}]}, "structure": {"cell": {"a": 9.24, "b": 10.614, "c": 9.349}, "sites": [["K", "4c", 0.1346, 0.25, 0.0827], ["K", "8d", 0.0564, 0.5443, 0.289], ["Nb", "4c", 0.2138, 0.25, 0.5139], ["S", "4c", 0.1916, 0.25, 0.7561], ["S", "4c", 0.4879, 0.25, 0.0852], ["S", "8d", 0.1661, 0.5726, 0.9479]], "relaxed_in": "r²SCAN+rVV10", "starting_structure": "a calculated one from the Materials Project"}, "ground_state": {"method": "r²SCAN+rVV10", "program": "dft", "energy_above_hull_meV_per_atom": 0, "magnetic_order": "none"}, "run_times": {"this_property": ["HSE06 single point (32 atoms, 8 k-points): 41 s on 16 vCPUs (Intel Xeon).", "HSE06 DFPT permittivity and Born charges with their ground state (32 atoms, 8 k-points, further k-points of its own for the field's response): 2.7 min on 32 vCPUs (Intel Xeon).", "Together these used 98 vCPU-minutes."]}}